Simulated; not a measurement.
{"formula": "Pr3CoGe2", "space_group": "Pnma", "property": "Bader charges", "method": {"name": "r²SCAN, with Bader's analysis of the density", "program": "our DFT code", "known_error": "In our tests on ten compounds of lanthanides with 4f in the core, our DFT code's charge on the lanthanide was 0.03 to 0.08 e higher than VASP's, and no other element's differed by more."}, "notes": ["Sites are numbered by element in the order of the structure's list, and are given only where an element's atoms differ by 0.05 e or more.", "A Bader charge is not an oxidation state: in a salt it's usually smaller, and in an alloy it also counts how the atoms share the space.", "Our own script averages the atoms' charges, and gives any maximum of the density on a bond between two like atoms of a non-metal or metalloid to those atoms.", "Electrons between the atoms, as in an electride, count as an atom's unless the density has a maximum there.", "The remaining notes are on the crystal's structure and ground state.", "Pr is calculated as trivalent, with its 4f electrons held in the core, so their moment and levels are left out. Its PAW file is pslibrary's, regenerated with an added f projector that was set by agreement with VASP.", "r²SCAN puts the magnetic metals Cr, Fe and Co too low in energy beside many of their compounds, so one that has been made can seem unstable, most of all where that element is among its competing phases.", "r²SCAN can give a metal moments that are too large, or that the real one lacks, and can choose the wrong order."], "values": {"mean_charges_e": {"Pr": 1.3, "Co": -0.66, "Ge": -1.62}, "charges_of_unlike_sites_e": {"Pr1": 1.37, "Pr2": 1.24, "Pr3": 1.3, "Ge1": -1.71, "Ge2": -1.53}, "mean_basin_volumes_Å3": {"Pr": 23.9, "Co": 18.8, "Ge": 30.8}}, "structure": {"cell": {"a": 12.038, "b": 4.319, "c": 11.688}, "sites": [["Pr", "4c", 0.056, 0.25, 0.1302], ["Pr", "4c", 0.2188, 0.25, 0.8007], ["Pr", "4c", 0.3806, 0.25, 0.0602], ["Co", "4c", 0.1326, 0.25, 0.3738], ["Ge", "4c", 0.3051, 0.25, 0.4936], ["Ge", "4c", 0.4751, 0.25, 0.8175]], "relaxed_in": "r²SCAN", "starting_structure": "a calculated one from the Materials Project"}, "ground_state": {"method": "r²SCAN", "program": "our DFT code", "energy_above_hull_meV_per_atom": 59, "magnetic_order_without_4f_moments": "ferrimagnetic"}, "run_times": {"this_property": ["Our DFT code, r²SCAN single point with Bader charges (24 atoms, 160 k-points, spin-polarised): 3.0 min on 16 vCPUs (AMD EPYC)."]}}